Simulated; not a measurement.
{"material": "amorphous SiO₂/largely crystalline HfO₂ with an oxide layer of 50% Al and 50% Mg", "family": "dipole layers between amorphous silica and largely crystalline hafnia", "design": {"dopant": "Al", "codopant": "Mg", "share": 50}, "added_cations_1e14_per_cm2": {"Al": 3.63, "Mg": 3.63}, "method": "Learned potentials made this structure. NEP89 quenched the two films, and PET-MAD relaxed them, and then, with every mass set to 25 u, melted the middle of the stack at 5000 K, held it at 3200 K for 4.5 ps, cooled it to 1400 K in 9 ps and then to 100 K, and relaxed it. r²SCAN at 500 eV (PAW, Γ point, dipole correction) then relaxed it for up to 12 steps, towards 0.12 eV/Å. Atoms tagged 0 stayed where the potentials put them, and those tagged 2 moved as one body. The undoped stacks' and crystalline oxides' values were calculated beforehand in the DFT code, with the same PAW files. A threshold shift is the vacuum step of a blank, which is the same stack with a layer of HfO₂, less this stack's.", "check_against_measurements": "This method missed its check: for six elements, differences between mean shifts were 0.32 V off, where 0.25 was allowed and predicting no change gives 0.44. That supports a large change's direction, and not its size. The other quantities are unchecked. Measured with Al alone, in other stacks: +40 mV for each 10¹⁴/cm² (Suarez-Segovia et al., IEEE Electron Device Letters), and +0.12 V for 0.56 nm of its oxide (Zheng et al., IEEE Transactions on Electron Devices, 2022).", "limits": "There is no silicon channel, gate metal or fixed charge, and the layer was put at the interface by hand. The potentials have no explicit long-range electrostatics. PET-MAD's energies favour large dipoles more than r²SCAN's do, so it probably exaggerates differences between layers. The slab's free faces can set its gap. The melt's height is fixed by an assumed volume for each oxide, which the added thickness mostly repeats.", "note": "This is one small glass. Its step scatters from glass to glass by 0.6 to 1.2 V, depending on the layer, so only the mean of many is a prediction. A state's shares are as the DFT code divides it among the atoms, and another division would give other shares.", "zero_of_the_shifts": "The blank only adds HfO₂ to HfO₂, which should shift nothing, yet its vacuum step lies 0.26 ± 0.05 V from that of the stack with no layer, for an unknown cause. So the zero of these shifts is unsure by about that much, and those from the blank were mostly more negative than the measured ones.", "threshold_shift_of_all_cells_V": {"mean": -0.264, "standard_error": 0.083, "cells": 128, "mean_from_the_stack_with_no_layer": 0.0}, "r2SCAN": {"vacuum_step_hafnia_less_silica_eV": -2.625, "slab_gap_eV": 2.9, "highest_filled_state_shares": {"O": 0.95, "Si": 0.03, "Hf": 0.0, "Mg": 0.02, "Al": 0.0}, "lowest_empty_state_shares": {"O": 0.4, "Si": 0.0, "Hf": 0.6, "Mg": 0.0, "Al": 0.0}, "threshold_shift_V": 1.066, "largest_force_left_eV_per_angstrom": 0.083, "dopants": {"Al": {"effective_coordination_number": 4.13, "oxygen_bond_angstrom": 1.788, "share_of_its_oxygens_on_Si": 0.47, "share_of_its_oxygens_on_Hf": 0.53}, "Mg": {"effective_coordination_number": 3.88, "oxygen_bond_angstrom": 2.032, "share_of_its_oxygens_on_Si": 0.6, "share_of_its_oxygens_on_Hf": 0.6}}, "Si_O_Si_bridges": 40, "oxygens_on_one_Si": 16, "O_O_bonds": 0}, "structure_from_the_learned_potentials": {"cell_angstrom": [10.5, 10.5, 28.0], "elements": "O O Si O O O O Si Si O O Si O O O Si O O Si Si Si O O Si O O O Si O O Si Si O O O O O Si Si O O O Si Si O O Si O O Si O O O O O O O O O Si O Si Si O O O O Si Si O O Si O Hf O Hf O Hf Hf O O Hf Hf O O O O Hf O O O O O O O Hf O Hf O Hf O Hf O O Hf O O Hf O O O Hf O Hf O O O O O Hf O O O Hf O O O O Hf Hf O Hf Hf Hf O O O Hf O O O O O Hf O Mg O Al Al O O O Mg O Mg O Al O O O Mg Al", "tags": "011101000101001110010010000011001100010010101110111010100001101011110111112211121121222211222112111112122111222222221111121112121221121222211222111111111111111111", "positions_angstrom": [[2.293, 9.936, 7.034], [7.841, 0.477, 9.725], [4.458, 6.642, 11.536], [3.5, 5.412, 10.824], [10.026, 10.475, 7.239], [5.386, 5.983, 12.687], [7.614, 9.796, 5.93], [3.198, 8.731, 6.44], [0.568, 2.601, 8.507], [2.559, 9.618, 14.081], [9.346, 1.275, 5.142], [2.1, 0.159, 12.908], [1.461, 1.271, 8.515], [9.196, 4.045, 5.274], [5.439, 2.355, 12.63], [6.48, 6.154, 9.599], [5.912, 4.672, 10.034], [6.15, 9.936, 8.086], [1.002, 10.329, 7.934], [0.026, 5.901, 13.1], [3.392, 6.002, 7.316], [3.493, 7.612, 7.593], [9.413, 6.044, 11.918], [0.441, 7.893, 5.64], [5.853, 1.203, 6.124], [0.282, 7.858, 7.281], [1.754, 5.787, 7.382], [6.083, 5.442, 6.582], [8.011, 6.564, 9.871], [5.307, 0.552, 10.536], [0.398, 6.431, 8.092], [9.341, 2.633, 6.063], [6.954, 1.256, 14.425], [3.998, 2.872, 10.414], [2.081, 8.043, 5.368], [0.166, 2.857, 6.965], [4.703, 9.292, 5.958], [4.322, 4.325, 9.804], [6.062, 10.117, 6.47], [10.09, 9.16, 5.058], [3.116, 1.918, 15.318], [6.029, 2.026, 8.585], [3.178, 1.012, 16.594], [9.2, 10.286, 5.834], [0.848, 9.44, 9.288], [1.32, 3.783, 9.263], [0.232, 9.657, 10.769], [9.614, 5.577, 7.496], [10.006, 0.544, 11.074], [4.554, 1.685, 11.446], [9.645, 2.408, 9.362], [6.267, 6.156, 8.024], [6.148, 6.404, 15.233], [4.55, 5.86, 6.115], [1.426, 9.593, 11.848], [10.116, 6.56, 5.128], [7.469, 5.895, 5.808], [5.995, 3.833, 6.585], [8.076, 2.392, 7.043], [6.314, 0.568, 9.27], [3.565, 7.77, 12.137], [9.087, 5.544, 5.919], [8.861, 1.521, 10.469], [3.85, 4.76, 8.286], [0.728, 4.464, 12.695], [1.096, 7.062, 13.098], [5.471, 7.167, 10.37], [9.39, 6.936, 10.603], [6.465, 2.39, 7.067], [8.068, 2.288, 11.624], [0.24, 6.456, 9.708], [5.473, 5.369, 14.169], [6.276, 4.6, 19.221], [6.578, 0.713, 16.188], [4.72, 0.476, 20.932], [8.212, 1.738, 22.511], [9.619, 6.086, 14.444], [0.875, 6.244, 18.847], [10.385, 3.546, 17.367], [6.458, 2.889, 22.94], [8.201, 0.436, 17.459], [4.823, 10.483, 18.857], [9.958, 4.323, 21.409], [6.466, 9.492, 19.292], [4.719, 5.725, 20.927], [9.965, 0.447, 22.885], [1.208, 0.481, 20.928], [4.714, 6.985, 22.508], [9.294, 8.285, 16.334], [6.108, 1.652, 18.879], [9.967, 8.138, 22.938], [8.215, 8.454, 21.125], [4.717, 8.452, 21.12], [4.453, 7.782, 17.427], [4.057, 4.652, 14.574], [4.713, 1.738, 22.511], [4.316, 5.048, 17.201], [4.35, 6.231, 18.883], [9.609, 8.479, 10.932], [8.161, 5.435, 18.678], [2.646, 7.062, 19.166], [1.209, 1.738, 22.51], [1.17, 6.987, 16.784], [1.209, 3.205, 21.119], [1.211, 6.988, 22.505], [2.936, 9.872, 19.338], [10.394, 1.937, 18.789], [8.27, 1.62, 18.997], [6.468, 0.447, 22.883], [4.712, 3.199, 21.116], [2.961, 5.696, 22.87], [9.965, 9.575, 21.412], [8.208, 5.731, 20.928], [2.96, 4.318, 21.406], [8.209, 3.204, 21.12], [1.203, 5.729, 20.925], [5.578, 2.549, 16.464], [3.446, 4.378, 19.372], [6.546, 4.123, 14.12], [2.651, 5.398, 15.954], [1.513, 4.674, 17.754], [2.962, 8.136, 22.936], [3.342, 1.777, 18.1], [4.858, 3.283, 18.231], [7.03, 6.989, 17.911], [6.462, 5.696, 22.884], [10.478, 2.161, 16.045], [6.462, 8.137, 22.942], [1.11, 0.323, 18.793], [6.468, 9.571, 21.414], [8.22, 0.48, 20.93], [0.305, 2.858, 14.192], [8.343, 8.748, 17.912], [6.46, 4.322, 21.411], [8.881, 3.212, 14.001], [9.96, 2.889, 22.938], [2.962, 0.446, 22.879], [8.214, 6.985, 22.512], [2.961, 2.887, 22.936], [9.187, 5.292, 16.779], [10.0, 9.743, 19.163], [1.214, 8.455, 21.114], [9.958, 5.697, 22.88], [2.965, 9.571, 21.411], [3.306, 0.959, 12.165], [8.194, 4.789, 14.969], [1.026, 1.264, 13.349], [10.05, 6.768, 16.034], [7.302, 2.561, 13.191], [3.056, 7.157, 15.033], [1.96, 10.422, 16.93], [10.0, 4.652, 19.338], [4.746, 2.743, 14.561], [9.49, 7.118, 18.785], [1.48, 4.716, 10.857], [4.564, 0.064, 16.74], [5.97, 7.573, 16.541], [8.291, 3.329, 18.031], [1.098, 4.393, 15.309], [6.744, 9.145, 16.42], [2.714, 8.485, 16.491], [2.536, 7.939, 13.511]]}, "structure_after_r2SCAN": {"cell_angstrom": [10.5, 10.5, 28.0], "elements": "O O Si O O O O Si Si O O Si O O O Si O O Si Si Si O O Si O O O Si O O Si Si O O O O O Si Si O O O Si Si O O Si O O Si O O O O O O O O O Si O Si Si O O O O Si Si O O Si O Hf O Hf O Hf Hf O O Hf Hf O O O O Hf O O O O O O O Hf O Hf O Hf O Hf O O Hf O O Hf O O O Hf O Hf O O O O O Hf O O O Hf O O O O Hf Hf O Hf Hf Hf O O O Hf O O O O O Hf O Mg O Al Al O O O Mg O Mg O Al O O O Mg Al", "tags": "011101000101001110010010000011001100010010101110111010100001101011110111112211121121222211222112111112122111222222221111121112121221121222211222111111111111111111", "positions_angstrom": [[2.293, 9.936, 7.034], [7.857, 0.468, 9.706], [4.527, 6.611, 11.515], [3.557, 5.39, 10.82], [10.026, 10.475, 7.239], [5.46, 5.937, 12.658], [7.614, 9.796, 5.93], [3.198, 8.731, 6.44], [0.568, 2.601, 8.507], [2.615, 9.529, 14.051], [9.346, 1.275, 5.142], [2.162, 0.084, 12.883], [1.461, 1.271, 8.515], [9.196, 4.045, 5.274], [5.519, 2.274, 12.604], [6.524, 6.123, 9.585], [5.949, 4.639, 10.009], [6.15, 9.936, 8.086], [1.002, 10.329, 7.934], [0.094, 5.833, 13.05], [3.392, 6.002, 7.316], [3.493, 7.612, 7.593], [9.44, 6.006, 11.919], [0.441, 7.893, 5.64], [5.853, 1.203, 6.124], [0.282, 7.858, 7.281], [1.754, 5.787, 7.382], [6.083, 5.442, 6.582], [8.051, 6.534, 9.862], [5.324, 0.515, 10.514], [0.398, 6.431, 8.092], [9.341, 2.633, 6.063], [7.074, 1.128, 14.344], [4.03, 2.855, 10.43], [2.081, 8.043, 5.368], [0.166, 2.857, 6.965], [4.703, 9.292, 5.958], [4.358, 4.299, 9.785], [6.062, 10.117, 6.47], [10.09, 9.16, 5.058], [3.279, 1.804, 15.302], [6.029, 2.026, 8.585], [3.356, 0.87, 16.553], [9.2, 10.286, 5.834], [0.857, 9.421, 9.277], [1.33, 3.775, 9.257], [0.253, 9.631, 10.757], [9.614, 5.577, 7.496], [10.032, 0.522, 11.054], [4.595, 1.646, 11.43], [9.65, 2.399, 9.341], [6.267, 6.156, 8.024], [6.323, 6.254, 15.189], [4.55, 5.86, 6.115], [1.467, 9.55, 11.818], [10.116, 6.56, 5.128], [7.469, 5.895, 5.808], [5.995, 3.833, 6.585], [8.076, 2.392, 7.043], [6.328, 0.564, 9.252], [3.652, 7.754, 12.112], [9.087, 5.544, 5.919], [8.891, 1.497, 10.436], [3.85, 4.76, 8.286], [0.773, 4.393, 12.634], [1.18, 6.979, 13.01], [5.532, 7.143, 10.36], [9.418, 6.91, 10.607], [6.465, 2.39, 7.067], [8.128, 2.294, 11.585], [0.264, 6.448, 9.71], [5.593, 5.267, 14.105], [6.46, 4.44, 19.175], [6.76, 0.561, 16.099], [4.921, 0.301, 20.878], [8.413, 1.562, 22.457], [9.75, 5.982, 14.431], [1.071, 6.092, 18.801], [10.557, 3.398, 17.33], [6.659, 2.714, 22.886], [8.371, 0.298, 17.401], [5.02, 10.308, 18.784], [10.159, 4.148, 21.355], [6.664, 9.319, 19.242], [4.92, 5.55, 20.873], [10.166, 0.272, 22.831], [1.409, 0.306, 20.874], [4.915, 6.81, 22.454], [9.463, 8.152, 16.298], [6.296, 1.489, 18.848], [10.168, 7.963, 22.884], [8.416, 8.278, 21.071], [4.918, 8.277, 21.066], [4.612, 7.626, 17.361], [4.193, 4.538, 14.532], [4.914, 1.562, 22.457], [4.492, 4.885, 17.156], [4.557, 6.059, 18.825], [9.638, 8.451, 10.956], [8.345, 5.28, 18.629], [2.852, 6.873, 19.137], [1.41, 1.563, 22.456], [1.333, 6.859, 16.764], [1.41, 3.03, 21.064], [1.412, 6.813, 22.451], [3.14, 9.714, 19.287], [10.58, 1.776, 18.74], [8.451, 1.46, 18.948], [6.669, 0.272, 22.829], [4.913, 3.024, 21.062], [3.162, 5.521, 22.816], [10.166, 9.4, 21.358], [8.408, 5.556, 20.874], [3.161, 4.143, 21.352], [8.41, 3.029, 21.066], [1.404, 5.554, 20.871], [5.773, 2.393, 16.418], [3.643, 4.203, 19.329], [6.655, 4.021, 14.044], [2.806, 5.28, 15.904], [1.693, 4.537, 17.697], [3.163, 7.96, 22.882], [3.537, 1.614, 18.063], [5.052, 3.12, 18.182], [7.193, 6.824, 17.859], [6.664, 5.521, 22.83], [10.631, 2.054, 15.982], [6.663, 7.962, 22.888], [1.297, 0.177, 18.746], [6.668, 9.396, 21.36], [8.421, 0.305, 20.876], [0.392, 2.792, 14.132], [8.52, 8.601, 17.87], [6.662, 4.147, 21.357], [8.967, 3.119, 13.998], [10.16, 2.714, 22.884], [3.163, 0.271, 22.825], [8.414, 6.81, 22.458], [3.162, 2.712, 22.882], [9.361, 5.152, 16.742], [10.197, 9.585, 19.11], [1.415, 8.28, 21.06], [10.159, 5.522, 22.826], [3.166, 9.396, 21.357], [3.366, 0.907, 12.171], [8.285, 4.72, 14.928], [1.092, 1.184, 13.336], [10.216, 6.634, 16.012], [7.389, 2.481, 13.146], [3.161, 7.039, 14.951], [2.142, 10.281, 16.891], [10.196, 4.502, 19.294], [4.889, 2.626, 14.523], [9.664, 6.967, 18.741], [1.55, 4.719, 10.824], [4.739, -0.084, 16.671], [6.138, 7.425, 16.491], [8.476, 3.179, 18.007], [1.279, 4.296, 15.224], [6.907, 8.996, 16.387], [2.885, 8.364, 16.406], [2.601, 7.859, 13.462]]}, "run_times": ["melt and quench of 2 cells with the learned potential PET-MAD, 64 runs (162 atoms): 2,383 to 5,736 s each on 4 vCPUs (AMD EPYC, Intel Xeon).", "r²SCAN relaxation, 128 runs (162 atoms): 90 to 1,083 s each on 16 vCPUs (AMD EPYC, Intel Xeon).", "HSE06 single point, 4 runs (162 atoms): 473 to 665 s each on 16 vCPUs (AMD EPYC, Intel Xeon)."]}